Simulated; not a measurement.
{"formula": "MgMn2O(PO4)2", "space_group": "Pnma", "property": "refractive index and optical absorption", "method": {"name": "r²SCAN+U by independent particles, moved to HSE06's gap, without excitons, local fields, phonons or spin–orbit coupling", "program": "dft", "known_error": "We have no test on magnets, and in our tests on 54 other crystals with direct gaps over 1.2 eV, it missed the refractive index measured below the gap by 3% on average."}, "notes": ["The onsets share the error of HSE06's gap. In our tests on 44 magnetic insulators of 3d metals, HSE06 missed the measured gap, mostly an edge of absorption, by 0.7 eV on average, and was usually too wide.", "Coordinates of k are in the reciprocal axes of the conventional cell.", "The remaining notes are on the crystal's structure and ground state.", "In our tests on oxides, the gap in r²SCAN with a U missed measured ones by 0.5 eV on average, and was about as often too wide as too narrow.", "r²SCAN+U can choose the wrong magnetic order, or give one to a crystal that really has none."], "caution": "Some of these results are doubtful; see the notes after them.", "values": {"refractive_index_at_long_wavelengths": 1.86, "electronic_permittivity": 3.45, "refractive_index_at_589_nm": 1.95, "refractive_index_at_589_nm_by_polarisation": {"along a": 1.92, "along b": 2.06, "along c": 1.88}, "birefringence_at_long_wavelengths": 0.15, "birefringence_at_589_nm": 0.18, "abbe_number": null, "onset_of_direct_absorption_at_1_per_μm_eV": 2.94, "onset_above_band_gap_eV": 0.52, "onset_of_direct_absorption_at_10_per_μm_eV": 3.0, "direct_absorption_at_589_nm_per_μm": 0, "efficiency_of_an_ideal_solar_cell_0.5_μm_thick_by_direct_absorption_percent": 4.4}, "structure": {"cell": {"a": 14.216, "b": 6.166, "c": 7.303}, "sites": [["Mg", "4c", 0.2248, 0.25, 0.1404], ["Mn", "4a", 0, 0, 0], ["Mn", "4c", 0.1173, 0.25, 0.6446], ["P", "4c", 0.3033, 0.25, 0.5854], ["P", "4c", 0.4277, 0.25, 0.1186], ["O", "4c", 0.0452, 0.25, 0.8795], ["O", "4c", 0.2362, 0.25, 0.756], ["O", "4c", 0.2408, 0.25, 0.4149], ["O", "4c", 0.4764, 0.25, 0.3058], ["O", "4c", 0.4992, 0.25, 0.9669], ["O", "8d", 0.1419, 0.5596, 0.6045], ["O", "8d", 0.1391, 0.5377, 0.0975]], "relaxed_in": "r²SCAN+U (U = 1.7 eV on Mn)", "starting_structure": "a calculated one from the Alexandria database"}, "ground_state": {"method": "r²SCAN+U", "program": "dft", "energy_above_hull_meV_per_atom": 47, "magnetic_order": "ferromagnetic", "kind_of_order_is_decided_in_this_method": false}, "notes_on_the_results": {"notes": ["Every transition is moved up by 1.56 eV, which makes the least direct gap 2.83 eV, as in HSE06. The band gap in HSE06 is 2.41 eV, and without phonons nothing is absorbed between the two.", "The transition across r²SCAN+U's least direct gap, at the zone-boundary point k = (0, 0, 0.5), is forbidden or nearly so: its Kane energy 2|p|²/m is under 0.01 eV. The first transition at that point whose mean Kane energy is 1 eV or more lies 2.06 eV higher.", "Some polarisation reaches 1 per μm at 2.92 eV, and at 3.00 eV all of them do, a spread of 0.08 eV. By axis, it is first reached at 2.95 eV along a, 3.00 eV along b and 2.92 eV along c.", "Up to 10 eV, the mean ε₂, smoothed by 0.1 eV, has peaks of 3.1 at 3.2 eV, 1.4 at 5.0 eV and 1.9 at 7.7 eV.", "The mean index rises by 0.1199 from 656 to 486 nm, for an Abbe number of 8.0, which doesn't count, since with phonons the crystal would absorb some of that light across its indirect gap.", "Sunlight (AM1.5G) offers 7.3 mA/cm² above the band gap of 2.41 eV, of which a film 500 nm thick on a mirror, with no reflection at its front, absorbs 2.3 by direct transitions. With only the radiative loss of a perfect absorber with that gap, a film's efficiency would be 4.4%. With so indirect a gap a real film also absorbs with a phonon's help, as silicon does, and could be far more efficient. That is as uncertain as the absorption near the edge.", "The shift exceeds the gap that it corrects, so the strength of the absorption near the edge is uncertain. Where that absorption is strong, the index is uncertain too, even at long wavelengths. In a magnet one shift for all transitions is crude, and those within an ion's own shell, which colour many such crystals, are missing.", "The remaining notes are on the crystal's structure and ground state.", "The magnetic order is undecided, since the lowest states are too close to rank with confidence."]}, "run_times": {"this_property": ["HSE06 single point with band energies (56 atoms, 18 k-points, bands at 7 k-points, spin-polarised): 1.9 min on 32 vCPUs (AMD EPYC).", "r²SCAN+U single point with independent-particle optics (56 atoms, 64 k-points, 411 bands, k·p interpolation between the k-points, spin-polarised): 3.5 min on 16 vCPUs (AMD EPYC).", "r²SCAN+U single point with independent-particle optics (56 atoms, 64 k-points, 1 k-point for the optics, 109 empty bands, spin-polarised): 4.1 min on 16 vCPUs (AMD EPYC).", "Together these used 3.0 vCPU-hours."]}}